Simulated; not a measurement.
{"formula": "Sr3Au4Zn2", "space_group": "C2/m", "property": "electric field gradients and quadrupole couplings", "method": {"name": "r²SCAN", "program": "dft", "known_error": "These runs use's own PAW data, which differ from the ground state's."}, "notes": ["The gradients are for atoms at rest. Vzz is the tensor's principal value of largest size. A coupling is the size of eQVzz/h, for the isotope's tabulated quadrupole moment Q (Stone, IAEA, INDC(NDS)-0833, 2021). A site's number counts its element's sites in the structure's order.", "Spin–orbit coupling is left out, which can move the gradients at and beside Au. In our tests it moved some heavy elements' by next to nothing, and Bi's in Bi₂Se₃ by over half."], "caution": "Some of these results are doubtful; see the notes after them.", "structure": {"cell": {"a": 11.284, "b": 4.622, "c": 9.022, "beta": 110.29}, "sites": [["Sr", "2a", 0, 0, 0], ["Sr", "4i", 0.3629, 0, 0.31], ["Au", "4i", 0.0971, 0, 0.4156], ["Au", "4i", 0.2818, 0, 0.9258], ["Zn", "4i", 0.3359, 0, 0.6666]], "relaxed_in": "r²SCAN", "starting_structure": "a calculated one from the Alexandria database"}, "values": {"sites": {"Sr1": {"Vzz_1e21_V_per_m2": -2.58, "asymmetry": 0.3, "isotope": "87Sr", "quadrupole_coupling_size_MHz": 19.0, "highest_NQR_line_MHz": 3.14}, "Sr2": {"Vzz_1e21_V_per_m2": -1.22, "asymmetry": 0.73, "isotope": "87Sr", "quadrupole_coupling_size_MHz": 9.03, "highest_NQR_line_MHz": 1.44}, "Au1": {"Vzz_1e21_V_per_m2": 11.1, "asymmetry": 0.65, "Vzz_axis": "at 85° to its shortest bond (to Zn)", "isotope": "197Au", "quadrupole_coupling_size_MHz": 147, "highest_NQR_line_MHz": 78.3}, "Au2": {"Vzz_1e21_V_per_m2": 26.4, "asymmetry": 0.47, "Vzz_axis": "at 81° to its shortest bond (to Zn)", "isotope": "197Au", "quadrupole_coupling_size_MHz": 350, "highest_NQR_line_MHz": 181}, "Zn": {"Vzz_1e21_V_per_m2": 4.25, "asymmetry": 0.09, "isotope": "67Zn", "quadrupole_coupling_size_MHz": 12.5, "highest_NQR_line_MHz": 3.76}}}, "ground_state": {"method": "r²SCAN", "program": "dft", "energy_above_hull_meV_per_atom": 0, "magnetic_order": "none"}, "notes_on_the_results": {"notes": ["By Löwdin's projections in the DFT code, Au1's d orbitals hold 9.74 electrons, and dxy + dx²−y² − (dxz + dyz)/2 − dz² is −0.01, with z along the axis of Vzz; Au2's d orbitals hold 9.73 electrons, and dxy + dx²−y² − (dxz + dyz)/2 − dz² is −0.01, with z along the axis of Vzz. These counts move charge from anions to cations, so they compare only between sites with like neighbours, and to about 0.03 electron. A positive imbalance makes Vzz more positive, but uneven p orbitals, which aren't counted, often outweigh it.", "The gradient at Au1 and Au2 is less sure than the known error says. Those of linear gold(I) were 11 to 38% too small, and those of square-planar gold(III) up to 1.9 mm/s off, most of all where the measured one is near zero.", "At Sr1, Sr2 and Zn, a coarser mesh of k-points may change the gradient by up to a quarter, or by 0.04 × 10²¹ V/m² where it is small."]}, "run_times": {"this_property": ["r²SCAN single point with electric field gradients (9 atoms, 1,920 k-points): 43 s on 16 vCPUs (Intel Xeon).", "r²SCAN single point with electric field gradients on a coarser k-mesh as a check (9 atoms, 972 k-points): 2.9 min on 4 vCPUs (Intel Xeon).", "r²SCAN single point (9 atoms, 480 k-points): 16 s on 16 vCPUs (AMD EPYC).", "Together these used 27 vCPU-minutes."]}}